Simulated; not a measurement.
{"formula": "Zn2AsI", "space_group": "I-42d", "property": "spin–orbit splittings at the band edges", "method": {"name": "r²SCAN with spin–orbit coupling", "program": "dft", "known_error": "In our tests on 11 semiconductors with no atom heavier than tellurium, r²SCAN's split-off energies were typically 5% under the measured ones (in Carrier and Wei, arXiv:cond-mat/0403409), while its gaps are usually too narrow, and its spin splittings have had only one test against measurement (Sakano et al., arXiv:1205.3005)."}, "notes": ["The bands, and so the gap, were made self-consistent with spin–orbit coupling, with no atom moved.", "The remaining notes are on the crystal's structure and ground state.", "The gap in r²SCAN+rVV10 is typically 20 to 30% too narrow, by our tests.", "With spin–orbit coupling a gap in r²SCAN+rVV10 is usually too narrow, so it needn't be nearer the real one than the gap without."], "values": {"r²SCAN_gap_without_the_coupling_eV": 1.86, "r²SCAN_gap_with_the_coupling_eV": 1.69, "valence_top_at": "Γ", "conduction_bottom_at": "Γ", "valence_split_off_energy_eV": 0.51, "valence_spin_splitting_meV": 0, "valence_spin_splitting_coefficient_α_eV_Å": "under 0.05", "conduction_spin_splitting_meV": 0, "conduction_spin_splitting_coefficient_α_eV_Å": "under 0.05"}, "structure": {"cell": {"a": 5.992, "c": 11.924}, "sites": [["Zn", "8d", 0.1769, 0.25, 0.125], ["As", "4a", 0, 0, 0], ["I", "4b", 0, 0, 0.5]], "relaxed_in": "r²SCAN+rVV10", "starting_structure": "a calculated one from the Open Quantum Materials Database"}, "ground_state": {"method": "r²SCAN+rVV10", "program": "dft", "energy_above_hull_meV_per_atom": 3, "magnetic_order": "none"}, "notes_on_the_results": {"notes": ["Without the coupling, the valence edge at Γ has three levels within 225 meV. With it, the second pair of levels there lies 134 meV lower than the first, and the third 618 meV lower. That fits one threefold level which the crystal field has split, with a split-off energy of 515 meV, though the levels' orbitals weren't examined.", "Without the coupling, the conduction edge isn't a threefold level that lies clear of the other bands, so it gets no split-off energy.", "Spins at the valence edge: the band's two branches lie within 1 meV of each other. Near Γ they have no splitting that is linear in k, or one with a coefficient under 0.05 eV Å. The fit gives about 0.017, which is too small to be resolved here.", "Spins at the conduction edge: the band's two branches lie within 1 meV of each other. Near Γ they have no splitting that is linear in k, or one with a coefficient under 0.05 eV Å. The fit gives about 0.012, which is too small to be resolved here."]}, "run_times": {"this_property": ["r²SCAN single point, 2 runs (8 atoms): 11 s (75 k-points) and 19 s (200 k-points) on 4 vCPUs (Intel Xeon).", "r²SCAN single point with band energies, 2 runs (8 atoms, 75 k-points): 13 s (bands at 13 k-points) and 28 s (bands at 49 k-points) on 4 vCPUs (Intel Xeon).", "r²SCAN+SOC single point with band energies (8 atoms, 75 k-points, with a search for the band edges over many further k-points): 50 s on 16 vCPUs (Intel Xeon).", "Together these used 18 vCPU-minutes."]}}